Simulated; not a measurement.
{"formula": "BaCu2Te2", "space_group": "Fddd", "property": "effective masses", "method": {"name": "r²SCAN+rVV10 without spin–orbit coupling or phonons, as the bare bands' conductivity masses, averaged over each edge's carriers at 300 K", "program": "The DFT code and BoltzTraP2 26.3.1", "known_error": "In our tests against HSE06 with spin–orbit coupling, r²SCAN's mean masses were 8% off for the electrons of 12 semiconductors and 13% off for the holes of nine, which were mostly too light."}, "notes": ["A carrier's mass is the harmonic mean over directions.", "The distance to the next band is the least at one k-point, among the states within 0.1 eV of the edge.", "Spin–orbit coupling on its heavy atoms can change the masses markedly.", "The remaining notes are on the crystal's structure and ground state.", "r²SCAN+rVV10 puts Cu's and Ag's filled d levels too high, so such a compound's gap is typically 0.6 to 1.1 eV too narrow, and can close.", "With spin–orbit coupling a gap in r²SCAN+rVV10 is usually too narrow, so it needn't be nearer the real one than the gap without."], "caution": "The crystal's structure or ground state is in some doubt; see the notes after the results.", "structure": {"origin_choice": 2, "cell": {"a": 8.421, "b": 11.097, "c": 11.484}, "sites": [["Ba", "8a", 0.125, 0.125, 0.125], ["Cu", "16f", 0.125, 0.5107, 0.125], ["Te", "16g", 0.125, 0.125, 0.4227]], "relaxed_in": "r²SCAN+rVV10", "starting_structure": "a calculated one from the Alexandria database"}, "values": {"electron_mass_mₑ": 0.52, "electron_masses_by_direction_mₑ": {"along a": 0.42, "along c": 0.45, "along b": 0.84}, "electron_density_of_states_mass_mₑ": 1.1, "effective_density_of_conduction_states_at_300_K_per_cm3": 2.9e+19, "conduction_bottom_at": "Γ", "distance_to_the_next_conduction_band_eV": 0.0, "hole_mass_mₑ": 0.46, "hole_masses_by_direction_mₑ": {"along a": 0.2, "along c": 0.9, "along b": 2.0}, "hole_density_of_states_mass_mₑ": 0.69, "effective_density_of_valence_states_at_300_K_per_cm3": 1.4e+19, "valence_top_at": "Γ", "distance_to_the_next_valence_band_eV": 0.12}, "ground_state": {"method": "r²SCAN+rVV10", "program": "dft", "energy_above_hull_meV_per_atom": 93, "magnetic_order": "none"}, "notes_on_the_results": {"notes": ["The remaining notes are on the crystal's structure and ground state.", "Another structure of this formula, one from the Materials Project in space group Pnma, lies 77 meV per atom below the crystal."]}, "run_times": {"this_property": ["r²SCAN+rVV10 single point with band energies, 6 runs (10 atoms, 105 k-points): from 11 s (bands at 42 k-points) to 71 s (bands at 246 k-points) on 16 vCPUs (Intel Xeon), summing to 4.0 min.", "BoltzTraP2, band interpolation and Boltzmann transport (10 atoms, 5 bands, 759 irreducible k-points): 18 s on 4 vCPUs (AMD EPYC).", "Together these used 64 vCPU-minutes."]}}